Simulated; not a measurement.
{"formula": "FeCo3Ga2", "space_group": "P4/mmm", "property": "plasma frequency and Fermi velocity", "method": {"name": "r²SCAN", "program": "The DFT code and BoltzTraP2 26.3.1", "known_error": "In our tests on 28 metals, its plasma frequencies missed the measured ones by 13% in the median and were mostly too high, most of all in the magnets Fe and FeSn, at 1.7 and 2.6 times the measured."}, "notes": ["BoltzTraP2 interpolated the bands from 270 irreducible k-points. The sums over the Fermi surface are at 300 K, without spin–orbit coupling. The plasma frequency is Drude's, unscreened. All electrons are taken to have one mean free path λ, which isn't calculated. Correlations that make electrons heavier are left out.", "These are the figures of the magnetic order that is given, and can change much with that order.", "The remaining notes are on the crystal's structure and ground state.", "r²SCAN puts the magnetic metals Cr, Fe and Co too low in energy beside many of their compounds, so one that has been made can seem unstable, most of all where that element is among its competing phases.", "r²SCAN can give a metal moments that are too large, or that the real one lacks, and can choose the wrong order."], "caution": "The crystal's structure or ground state is in some doubt; see the notes after the results.", "values": {"plasma_frequency_eV": 4.6, "rms_fermi_velocity_1e5_m_per_s": 5.29, "resistivity_times_mean_free_path_1e-16_ohm_m2": 13.4, "lowest_plasma_frequency_eV": 3.44, "highest_plasma_frequency_eV": 5.08, "resistivity_times_mean_free_path_along_best_axis_1e-16_ohm_m2": 11.3, "resistivity_times_mean_free_path_along_worst_axis_1e-16_ohm_m2": 21.6, "spin_polarisation_of_current_percent": 49}, "structure": {"cell": {"a": 2.873, "c": 8.456}, "sites": [["Fe", "1a", 0, 0, 0], ["Co", "1d", 0.5, 0.5, 0.5], ["Co", "2h", 0.5, 0.5, 0.1613], ["Ga", "2g", 0, 0, 0.3319]], "relaxed_in": "r²SCAN", "starting_structure": "a calculated one from the Alexandria database"}, "ground_state": {"method": "r²SCAN", "program": "dft", "energy_above_hull_meV_per_atom": 25, "magnetic_order": "ferrimagnetic"}, "notes_on_the_results": {"notes": ["The plasma frequency is 5.08 eV in the ab plane and 3.44 along c, with a root mean square of 4.60.", "The resistivity times λ is 11.3 × 10⁻¹⁶ Ω m² in the ab plane and 21.6 along c, with a harmonic mean of 13.4.", "The mean plasma frequency is 3.97 eV for the majority spin and 2.33 eV for the minority spin, which add in squares. In these sums the two spins have 0.20 and 0.14 states per eV and atom, with root-mean-square velocities of 5.95 and 4.17 × 10⁵ m/s. With one relaxation time, the current's spin polarisation is 49%, in favour of the majority spin.", "The remaining notes are on the crystal's structure and ground state.", "Another structure of this formula, one built by analogy with a form of TiCo₃Ga₂, in space group P-3m1, lies 18 meV per atom below the crystal."]}, "run_times": {"this_property": ["r²SCAN single point with band energies (6 atoms, 1,152 k-points, bands at 112 k-points, spin-polarised): 30 s on 4 vCPUs (AMD EPYC).", "r²SCAN single point with band energies, 2 runs (6 atoms, 1,152 k-points, spin-polarised): 12 s (bands at 270 k-points) and 18 s (bands at 320 k-points) on 16 vCPUs (AMD EPYC).", "BoltzTraP2, band interpolation and Boltzmann transport, 2 runs (6 atoms, 11 bands): 11 s (112 irreducible k-points) and 12 s (270 irreducible k-points) on 4 vCPUs (AMD EPYC).", "Together these used 12 vCPU-minutes."]}}